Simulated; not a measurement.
{"formula": "GdBi2O4Br", "space_group": "P4/mmm", "property": "magnetocrystalline anisotropy and orbital moments", "method": {"name": "r²SCAN with spin–orbit coupling, in the projected form, by second variation, and then self-consistently", "program": "dft", "known_error": "On insulators of Gd and Eu in our tests, the results that passed our checks missed the measured anisotropy by up to 0.4 meV for each such atom. r²SCAN has no unique form for spins that can tilt. On 60 random magnets with small cells, in the DFT code but with older PAW data and coarser k-meshes, the spin–orbit part in its multicollinear form, which we trust less, differed from the projected form's by a median of 21%, and had the other sign for 6."}, "notes": ["In the calculated order, spins are opposed in all of the Gd–Gd pairs at 3.90 Å and in none at 5.52 Å. The real crystal's pattern can be another.", "A half-filled f shell has next to no orbital moment, so its own anisotropy is small. In our tests on gadolinium and on compounds of it and of europium, the results that passed our checks missed the measured anisotropy by up to 0.4 meV for each such atom in insulators, in r²SCAN, and by up to 1.8 in metals, in PBEsol.", "The anisotropy is for 0 K, and includes the dipolar energy. We haven't tested the orbital moments against measurements.", "The remaining notes are on the crystal's structure and ground state.", "The gap in r²SCAN is typically 20 to 30% too narrow, by our tests.", "With spin–orbit coupling a gap in r²SCAN is usually too narrow, so it needn't be nearer the real one than the gap without.", "r²SCAN can choose the wrong magnetic order, or give one to a crystal that really has none."], "structure": {"cell": {"a": 3.904, "c": 9.291}, "sites": [["Gd", "1a", 0, 0, 0], ["Bi", "2h", 0.5, 0.5, 0.2694], ["O", "4i", 0, 0.5, 0.152], ["Br", "1b", 0, 0, 0.5]], "relaxed_in": "r²SCAN", "starting_structure": "a measured one from the Crystallography Open Database"}, "values": {"anisotropy_constant_MJ_per_m3": 0.071, "anisotropy_energy_meV_per_magnetic_atom": 0.063, "easy_axis": "c", "direction_is_clear_of_the_known_error": false, "orbital_moments_μB": {"spins along c": {"Gd": 0.016}, "spins along [110]": {"Gd": 0.016}}}, "ground_state": {"method": "r²SCAN", "program": "dft", "energy_above_hull_meV_per_atom": 0, "magnetic_order": "antiferromagnetic"}, "notes_on_the_results": {"notes": ["Spin–orbit coupling is added to the collinear state by second variation, and then self-consistently. In r²SCAN the spin moments within atomic spheres are Gd ±6.89 μB. Without spin–orbit coupling, and on a rough k-mesh, the gap is about 1.8 eV. With the coupling, the narrowest in the self-consistent runs is 1.54 eV.", "The easy axis comes out as c. Spins at right angles to it, along [110], cost 0.063 meV per magnetic atom more, so K = 0.071 MJ/m³, to within about 0.001 from the k-points and their smearing. K is less than semilocal functionals can miss by for half-filled f shells, so which direction is easier isn't settled.", "In meV per magnetic atom, the energy along [110] less that along c is made of −0.037 from spin–orbit coupling in second variation, +0.012 from making it self-consistent and +0.088 from the dipolar fields between the atoms (without a sample's shape). Half the change in each element's spin–orbit energy is Gd +0.014, Bi −0.015, O −0.006, Br +0.001. That splits what two elements cause together equally between them, and would add up to the first part if second order were exact. Here the shares add up to −0.007, which is far from it, so they are at best a rough guide to which element causes the anisotropy.", "Orbital moments are means over a site's atoms, projected on orthogonalised (Löwdin) atomic orbitals, in second variation, and positive where parallel to the atom's spin.", "The dipolar part is summed over the spin density of the run without spin–orbit coupling. It leaves out each atom's field on itself, taking an atom to be all the points that lie nearest to it.", "In its projected form, r²SCAN sees the spin density only along the direction that is being tested, so a tilt of the spins away from that direction has no exchange field.", "The finest k-mesh has 256 points, with a smearing of 0.05 eV. The directions are compared by their free energies at that smearing. The PAW data and the cutoff, of 594 eV, are the defaults of the DFT code."]}, "run_times": {"this_property": ["r²SCAN single point (16 atoms, 32 k-points, spin-polarised): 10 s on 8 vCPUs (Intel Xeon).", "NumPy and SciPy, dipolar sum over the spin density: 7 s on 8 vCPUs (Intel Xeon).", "r²SCAN single point with force-theorem magnetic anisotropy, continued from the converged state, 2 runs (16 atoms, 32 k-points, spin-polarised): 41 s and 85 s (256-point k-mesh for the non-self-consistent bands) on 8 vCPUs (Intel Xeon).", "r²SCAN+SOC single point, 2 runs (16 atoms, 256 k-points, non-collinear): 75 s to 1.7 min each on 8 vCPUs (Intel Xeon).", "Together these used 43 vCPU-minutes."]}}